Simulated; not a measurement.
{"formula": "Fe5Co3", "space_group": "R-3m", "property": "magnetocrystalline anisotropy and orbital moments", "method": {"name": "r²SCAN with spin–orbit coupling, in the projected form, by second variation, summed by tetrahedra", "program": "dft", "known_error": "On 20 ferromagnetic metals in our tests, given their measured structures and orders, it had the measured easy direction for 16 and the anisotropy constant within a factor of two for 10, but another order can reverse its sign. r²SCAN has no unique form for spins that can tilt. On 60 random magnets with small cells, in the DFT code but with smearing, older PAW data and coarser k-meshes, the spin–orbit part in its multicollinear form, which we trust less, differed from the projected form's by a median of 21%, and had the other sign for 6. In the projected form, second variation came within 10% of self-consistent runs for 56 of the 58 of those that had both."}, "notes": ["The anisotropy is for 0 K, and includes the dipolar energy. We haven't tested the orbital moments against measurements.", "An element's sites are numbered as they come in the structure.", "The remaining notes are on the crystal's structure and ground state.", "r²SCAN puts the magnetic metals Cr, Fe and Co too low in energy beside many of their compounds, so one that has been made can seem unstable, most of all where that element is among its competing phases.", "r²SCAN can give a metal moments that are too large, or that the real one lacks, and can choose the wrong order."], "values": {"anisotropy_constant_MJ_per_m3": -0.071, "anisotropy_energy_meV_per_magnetic_atom": -0.005, "easy_plane_at_right_angles_to": "c", "direction_is_clear_of_the_k_point_error": true, "field_that_turns_it_out_of_the_plane_T": 0.073, "spin_magnetisation_T": 2.44, "orbital_moments_μB": {"spins along c": {"Fe1": 0.048, "Fe2": 0.051, "Fe3": 0.049, "Co1": 0.065, "Co2": 0.069}, "spins along a": {"Fe1": 0.05, "Fe2": 0.052, "Fe3": 0.05, "Co1": 0.064, "Co2": 0.07}}}, "structure": {"cell": {"a": 4.008, "c": 19.665}, "sites": [["Fe", "3a", 0, 0, 0], ["Fe", "6c", 0, 0, 0.1252], ["Fe", "6c", 0, 0, 0.3753], ["Co", "3b", 0, 0, 0.5], ["Co", "6c", 0, 0, 0.2495]], "relaxed_in": "r²SCAN", "starting_structure": "a calculated one from the Alexandria database"}, "ground_state": {"method": "r²SCAN", "program": "dft", "energy_above_hull_meV_per_atom": 2, "magnetic_order": "ferromagnetic"}, "notes_on_the_results": {"notes": ["Spin–orbit coupling is added to the collinear state by second variation. In r²SCAN the spin moments within atomic spheres are Fe1 2.58, Fe2 3.00, Fe3 2.94, Co1 1.89, Co2 1.92 μB. The magnetic atoms are taken to be those of Fe1, Fe2, Fe3, Co1 and Co2.", "The spins lie in the plane at right angles to c. Along c they cost 0.0050 meV per magnetic atom more, so K = −0.071 MJ/m³, to within about 0.008 from the k-points and how they are summed.", "In meV per magnetic atom, the energy along a less that along c is made of −0.0050 from spin–orbit coupling in second variation with smearing, +0.0001 from removing the smearing and −0.0001 from the dipolar fields between the atoms (without a sample's shape). Half the change in each element's spin–orbit energy is Fe −0.0039, Co −0.0010. That splits what two elements cause together equally between them, and would add up to the first part if second order were exact.", "Orbital moments are means over a site's atoms, projected on orthogonalised (Löwdin) atomic orbitals, in second variation, and positive where parallel to the atom's spin.", "As a magnet it has no easy axis, and so no magnetic hardness.", "The dipolar part is summed over the spin density of the run without spin–orbit coupling. It leaves out each atom's field on itself, taking an atom to be all the points that lie nearest to it.", "In its projected form, r²SCAN sees the spin density only along the direction that is being tested, so a tilt of the spins away from that direction has no exchange field.", "The finest k-mesh has 4,000 points. The directions' energies are summed on it by tetrahedra, which have no smearing but converge more slowly with the k-mesh. The density, the spin and orbital moments and the elements' shares have a Gaussian smearing of 0.1 eV. The PAW data and the cutoff, of 561 eV, are the defaults of the DFT code."]}, "run_times": {"this_property": ["r²SCAN single point (8 atoms, 500 k-points, spin-polarised): 16 s on 4 vCPUs (Intel Xeon).", "NumPy and SciPy, dipolar sum over the spin density: 3 s on 4 vCPUs (Intel Xeon).", "r²SCAN single point with force-theorem magnetic anisotropy, continued from the converged state (8 atoms, 500 k-points, 4,000-point k-mesh for the non-self-consistent bands, spin-polarised): 2.6 min on 4 vCPUs (Intel Xeon).", "Together these used 12 vCPU-minutes."]}}